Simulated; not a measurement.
{"formula": "InGaF6", "space_group": "P-31c", "property": "band gap under pressure", "method": {"name": "r²SCAN, from cells of slightly less and more volume with the shape and atoms relaxed, at 0 K", "program": "dft", "known_error": "In our tests of r²SCAN on nine mostly stiff crystals without moments, the gap's dE/d ln V was on average 1.0 eV from the measured one and its dE/dP 7 meV per GPa, though a soft crystal's error per GPa can be many times that."}, "notes": ["The remaining notes are on the crystal's structure and ground state.", "The gap of a halide in r²SCAN is typically 25 to 35% too narrow, by our tests."], "caution": "The crystal's structure or ground state is in some doubt; see the notes after the results.", "values": {"gap_slope_with_pressure_meV_per_GPa": 44.5, "gap_slope_with_log_volume_eV": -1.93, "least_direct_gap_slope_with_log_volume_eV": -3.09, "hydrostatic_bulk_modulus_GPa": 43.3}, "structure": {"cell": {"a": 4.991, "c": 9.335}, "sites": [["In", "2c", "1/3", "2/3", 0.25], ["Ga", "2b", 0, 0, 0], ["F", "12i", 0.0145, 0.3153, 0.1179]], "relaxed_in": "r²SCAN", "starting_structure": "a calculated one from the Alexandria database"}, "ground_state": {"method": "r²SCAN", "program": "dft", "energy_above_hull_meV_per_atom": 7, "band_gap_eV": 5.44, "magnetic_order": "none"}, "notes_on_the_results": {"notes": ["With 2% less and more volume (steps of 0.02 in ln V), and the shape and atoms relaxed, the pressure changes by +0.92 and −0.81 GPa, which is a bulk modulus of 43.3 GPa. Each 1% of volume changes a by 0.46% and c by 0.09%.", "The r²SCAN gap changes by +39 meV when squeezed and by −38 meV when stretched, so dE/d ln V is −1.93 eV and dE/dP is 44.5 meV per GPa.", "The least direct gap changes by +59 meV when squeezed and by −65 meV when stretched, so its dE/d ln V is −3.09 eV and its dE/dP is 71.5 meV per GPa.", "The remaining notes are on the crystal's structure and ground state.", "The crystal lies 7 meV per atom above another structure of this formula, one from Alexandria in space group R-3."]}, "run_times": {"this_property": ["r²SCAN relaxation in a fixed cell, 5 runs (16 atoms, 256 k-points): from 6 s (1 step) to 14 s (5 steps) on 16 vCPUs (AMD EPYC), summing to 48 s.", "r²SCAN single point with band energies, 3 runs (16 atoms): from 10 s to 11 s (both of those: 48 k-points, bands at 30 k-points) on 4 vCPUs (AMD EPYC), summing to 32 s.", "Together these used 15 vCPU-minutes."]}}